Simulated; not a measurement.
{"formula": "AuSe", "space_group": "C2/m", "property": "relaxed structure and ground state", "method": {"name": "r²SCAN", "program": "ABINIT 10.8.3", "in_general": "The crystal is relaxed with density functional theory in ABINIT, a plane-wave PAW code, using r²SCAN, a meta-GGA functional, with spin. DFT starts from a learned potential's guess (PET-MAD or PET-OMat) where that lies near the starting structure, and from the starting structure too where the guess goes far. A few collinear magnetic orders are tried wherever a moment survives, and the relaxation keeps the starting symmetry unless such an order lowers it. All this is at 0 K, for perfectly ordered crystals, without zero-point energy, spin–orbit coupling, a Hubbard U or long-range dispersion forces. ABINIT's PAW files are the JTH set, which was made with PBE.", "caveats": ["Another known form has the same space group, so a measurement may be of that."]}, "values": {"volume_Å3_per_atom": 24.86, "density_g_per_cm3": 9.22, "formation_energy_eV_per_atom": -0.111, "band_gap_eV": 0.14, "least_direct_gap_eV": 1.12, "magnetic_order": "none"}, "structure": {"cell": {"a": 8.725, "b": 3.7, "c": 6.378, "beta": 105}, "sites": [["Au", "2a", 0, 0, 0], ["Au", "2d", 0, 0.5, 0.5], ["Se", "4i", 0.1508, 0, 0.7283]], "relaxed_in": "r²SCAN", "starting_structure": "a measured one from the Crystallography Open Database", "before_relaxation": {"space_group": "C2/m", "cell": {"a": 8.355, "b": 3.663, "c": 6.262, "beta": 106.03}, "sites": [["Au", "2a", 0, 0, 0], ["Au", "2d", 0, 0.5, 0.5], ["Se", "4i", 0.162, 0, 0.732]]}}, "measured": ["Measured at an unlisted temperature: a = 8.355 Å, b = 3.663 Å, c = 6.262 Å and β = 106.03° (Rabenau and Schulz, Journal of the Less Common Metals, 1976; COD 1510294). The relaxed volume is 8.0% larger. In the measured cell, the relaxed fractional coordinates put every atom within 0.09 Å of its measured place."], "notes_on_the_results": {"notes": ["Relaxed AuSe: space group C2/m, 4 atoms in the primitive cell, 24.86 Å³ per atom, 9.22 g/cm³", "Neighbours: Au1 has 2 Se at 2.43 Å (180° apart) [4 more Se at 3.60 Å]. Au2 has 4 Se at 2.51 Å [AuSe₄ square, angles 85 to 95°]. Se has 3 Au (1 at 2.43 and 2 at 2.51 Å). The shortest Au–Au distance is 3.69 Å.", "The strongest bonds, judged by their lengths, form layers, and the shortest contact between those is Au–Se at 3.60 Å.", "Formation energy: −0.111 eV per atom, from fcc Au (space group Fm-3m) and trigonal Se (space group P3_121).", "Magnetism: no moments survive from a start with parallel spins.", "Band gap (r²SCAN): 0.14 eV, indirect, from a point near k = (0.89, 0, −0.43) to a point near k = (1, 0.29, 0). The least direct gap is 1.12 eV, at a point near k = (0.83, 0.26, 0.14). Here k is in the reciprocal axes of the conventional cell."]}, "run_times": {"this_calculation": ["ABINIT, r²SCAN single point, 2 runs (4 atoms): 54 s (50 k-points, spin-polarised, light settings) and 2.4 min (240 k-points) on 16 vCPUs (Intel Xeon).", "The learned potential PET-OMat, finite-difference Hessian to precondition DFT's relaxation, 2 runs (4 atoms): 8 to 9 s each on 4 vCPUs (AMD EPYC).", "ABINIT, r²SCAN relaxation, 2 runs (4 atoms): 2.2 min (98 k-points, 4 steps) and 7.0 min (200 k-points, 3 steps) on 16 vCPUs (Intel Xeon).", "ABINIT, r²SCAN single point with band energies (4 atoms, 200 k-points, bands at 426 k-points): 4.4 min on 16 vCPUs (Intel Xeon).", "Together these used 4.5 vCPU-hours."]}}